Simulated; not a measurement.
{"formula": "Cu4In", "space_group": "Imma", "property": "relaxed structure and formation energy", "method": {"name": "r²SCAN", "program": "dft", "known_error": "On alloys and other crystals with few anions or none in our tests, it missed measured formation enthalpies by 0.05 eV per atom and volumes by 1.5% on average. Its competing phases and elements may have used any of our builds. Put on one zero, their energies agreed within 0.13 meV per atom in nine of ten, but about one magnetic run in fifty ended in another state."}, "notes": ["A learned potential took the relaxation's first steps, and DFT finished it. No distortion of lower symmetry was looked for, except any that an order of spins or orbitals brings, so the crystal may be unstable against one.", "The hull is built from a list of measured and predicted phases of these elements, in the same method. Most of those were relaxed by a learned potential and then loosely by DFT, which in a few left the potential's cell as it was.", "In our tests the cohesive energies of 22 transition metals missed by 0.4 eV per atom on average, and a compound carries its elements' errors in proportion.", "The states at the Fermi level are averaged over about 0.1 eV.", "A label such as Cu1 counts that element's sites, in the structure's order.", "The formation energy is relative to fcc Cu and tetragonal In."], "values": {"formation_energy_eV_per_atom": 0.017, "energy_above_hull_meV_per_atom": 42, "cohesive_energy_eV_per_atom": 3.58, "band_gap_eV": 0.0, "states_at_fermi_level_per_eV_per_atom": 0.3, "unenhanced_sommerfeld_coefficient_mJ_per_K2_per_mol_of_atoms": 0.71, "density_g_per_cm3": 9.12, "volume_Å3_per_atom": 13.44, "magnetic_order": "none", "dimensions_of_bonding": 3, "is_polar": false, "nearest_neighbours_Å": {"Cu–Cu": 2.43, "Cu–In": 2.65}, "neighbours": {"Cu1": "8 Cu (2 at 2.46, 2 at 2.64 and 4 at 2.82 Å) and 4 In at 2.77 Å [cuboctahedron]", "Cu2": "10 Cu (4 at 2.58, 2 at 2.65 and 4 at 2.82 Å) and 3 In (2 at 2.65 and 1 at 2.78 Å)", "Cu3": "8 Cu at 2.43 to 2.85 Å and 3 In (2 at 2.72 and 1 at 2.84 Å)", "In": "13 Cu at 2.65 to 2.84 Å"}, "shortest_distances_of_other_pairs_Å": {"In–In": 3.76}, "lowest_mixture_of_other_formulas": [{"formula": "Cu7In3", "space_group": "P-1", "share_of_atoms": 0.667, "formation_energy_eV_per_atom": -0.038, "structure_is_from": "the Materials Project"}, {"formula": "Cu", "share_of_atoms": 0.333}], "energy_above_that_mixture_meV_per_atom": 42}, "structure": {"cell": {"a": 4.064, "b": 5.287, "c": 12.509}, "sites": [["Cu", "4a", 0, 0, 0], ["Cu", "4e", 0, 0.25, 0.3848], ["Cu", "8h", 0, 0.0193, 0.1967], ["In", "4e", 0, 0.25, 0.6069]], "relaxed_in": "r²SCAN", "before_relaxation": {"source": "a calculated one from the Alexandria database", "space_group": "Imma", "cell": {"a": 4.143, "b": 5.309, "c": 12.709}, "sites": [["Cu", "4a", 0, 0, 0], ["Cu", "4e", 0, 0.25, 0.3833], ["Cu", "8h", 0, 0.0165, 0.1968], ["In", "4e", 0, 0.25, 0.6058]]}}, "notes_on_the_results": {"notes": ["Another structure of this formula, one built by analogy with a form of Cu₄Al, in space group P2_13, lies 89 meV per atom above the crystal.", "The relaxed crystal is itself among the listed phases, one from Alexandria.", "No lower state came from starting with parallel spins."]}, "run_times": {"relaxation_and_ground_state": ["The learned potential PET-MAD, first guess at the structure, which DFT may not use (10 atoms): 13 s on 4 vCPUs (Intel Xeon).", "r²SCAN single point, 5 runs (10 atoms): from 8 s (72 k-points, spin-polarised) to 41 s (648 k-points) on 4 vCPUs, summing to 1.9 min.", "r²SCAN relaxation, 2 runs (10 atoms): 17 s (320 k-points, 5 steps) and 20 s (648 k-points, 4 steps) on 16 vCPUs (Intel Xeon).", "r²SCAN single point with band energies (10 atoms, 320 k-points, bands at 249 k-points): 13 s on 16 vCPUs (Intel Xeon).", "Together these used 22 vCPU-minutes."]}}